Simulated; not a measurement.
{"film": "amorphous Ga–Zn oxide (Ga:Zn = 2:1)", "defect": "one F in place of an O", "series": "F atoms in place of O in amorphous Ga–Zn oxide (Ga:Zn = 2:1), from site to site", "method": "Plane-wave PAW DFT in our DFT code, at the one k-point (¼, ¼, ¼) and at the film's own fixed lattice. r²SCAN found the structures, with the middle of a smooth cutoff at 330 eV in the searches and then at 540 eV. HSE06, DD-PBE0 and HISS are single points at those structures, at 510 eV. DD-PBE0 has 1/ε∞ = 0.313 of exact exchange, by the film's calculated ε∞, and HISS is a double range-separated hybrid. An even number of electrons was relaxed without spin, and then tested for a lower magnetic state in r²SCAN, but not in the hybrids. \"HSE06, relaxed\" is no single point, but has each structure converged again in HSE06. At each charge DFT relaxed starting structures about the site. Where a first round of those gave a form of the wanted sort, with an even number of electrons, a learned potential proposed more. The lowest form of that sort was taken, which needn't be the lowest in the cell. Where hops were searched, it then settled, step by step, into any lower minimum that it reaches with its charge kept, either over less than 0.2 eV or, if that minimum is no hop away, by a way no higher than its lowest hop. The film wasn't annealed about it. At +1 it's the ion F⁻ at the chosen O's site, or within 2.5 Å of it. At −1, r²SCAN searched for a form that traps two further electrons on metals, of which one lies within 4.2 Å of that site or of the ion. Where there is none, or the level (+1/−1) lies over the conduction edge, it's a shallow donor as far as this search shows, and any such trap is at most metastable. Its starts had the ion at or beside its site, so that form and level are for an ion that has had no time to diffuse away. Parting into a neutral vacancy and a distant ion is often lower, and is estimated apart, where both were calculated. That adds the vacancy's formation energy to that of the added ion that is its cell's lowest in r²SCAN, with no interaction or barrier. Charge 0 wasn't searched, since all three traps of one electron that we tested gave it to the band in a larger cell. A formation energy has the Fermi level at the same method's conduction edge, counts F from ½F₂ and O from ½O₂ at rest, and has Kumagai and Oba's correction for a charge's images. A level (q/q′) is the Fermi level at which those charges' lowest forms tie. Unless they say otherwise, levels are counted from the same method's conduction edge in the perfect cell, with its atoms at rest, so a positive one is in the band. The valence edge is that cell's highest filled level, and a level under it means that the holes would rather be in the band. Two charges' forms may lie at different places, and what is calculated from both then includes the energy of that move. The edges are from a 2×2×2 mesh through Γ. Electrons that spread over more than a quarter of the atoms are the band's, and give no value. Atoms' charges and spins, lengths and harmonic wavenumbers are r²SCAN's, the last with all but the defect's own atoms held. A free energy adds the ideal gases, those atoms' modes and an O₂'s spin states, less the chosen O's three modes for each O of the film that those atoms include or replace, and no other change in the film's vibrations or edges. To see whether the glass itself had relaxed, each of r²SCAN's forms was undone and relaxed, which can miss a gain. A form one hop away wasn't, and may include one. It's the end of a hop that was recorded, and others may end lower. In, Ga and Zn count as bonded to O, F or N within 2.65, 2.35 and 2.5 Å, and to Cl within 0.35 more. Two anions are bonded within 2.1 Å, or 2.3 with Cl. A metal's count of O leaves out an added O₂. Its bond to O is broken or made if it passes that length by 0.15 Å on both sides. Coordinates are in Å from the middle of the defect's anions, or from the O that has most of a lone hole, as are a form's distances to the chosen site and to other forms. The film's change leaves out any atom that is added or taken out, with its bonds.", "film's_making": "The film is modelled by 8 cubic, periodic and stoichiometric cells of 168 atoms, with no surface and no hydrogen of their own. A learned potential cooled each from a melt, at 10 K/ps from 1,900 to 700 K, at no pressure. r²SCAN relaxed the cells to zero pressure, though a cube keeps a shear stress of about 1 GPa, and aged them: it put a vacancy (neutral, and +2) or a proton at each O, or a hydride beside each metal atom, relaxed, undid that and relaxed again, and kept any form that was over 0.04 eV lower with no O–O or metal–metal bond. A wider search can still find lower ones. A sputtered or ALD film isn't made so, and its structure may differ.", "known_errors": "At 30 sites of ten such defects in three compositions, r²SCAN's search was repeated with up to twice the starts and other random shakes. Of their 55 forms, 51 kept their energy within 0.05 eV. The other four differed by 0.3 to 0.5 eV (20 to 35% of r²SCAN's mean gap), two each way, so a search can miss a lower form. The two that fell were among the five traps beside F or Cl, so the level (+1/−1) may well be too high, there by 0.15 eV. In cells four times as large, relaxed again in r²SCAN at the lower cutoff and with no new search, 55 formation energies moved by 0.13 eV, and 39 levels by 0.12 (root mean squares; both about 9% of that gap). Those of charged added O, of two holes and of two trapped electrons moved by up to 0.5. At the same structures, 16 r²SCAN levels differed in VASP by 0.04 eV, and 47 formation energies by 0.08 (root mean squares; 3 and 6% of that gap). From each method's conduction edge, 27 two-electron levels of added O, and of N, F or Cl in an O's place, lay on average 0.60 eV higher in r²SCAN than in the RPA with G₀W₀'s edge, and 0.42 higher in HSE06 (20 and 14% of G₀W₀'s gap). DD-PBE0's and HISS's differed from the RPA's by 2 and 4% of it (root mean squares).", "lab_check": "No energy or level of this defect in an amorphous film was compared with a measurement, so those and their trends with composition are unchecked. In crystals, the enthalpies of making ZnF₂ and GaF₃ from their metals' oxides and F₂, with O₂ given off, were compared with measured ones, at 298 K and with r²SCAN's harmonic modes. HSE06's were 2.5% off (0.05 eV for each F; a root mean square), within our bar of 0.2 eV, r²SCAN's and DD-PBE0's 3%, and HISS's 6%. In crystalline In₂O₃ and ZnO, r²SCAN's search found no form that traps further electrons. That agrees with measured films of In₂O₃ and (Mg,Zn)O, in which F is a shallow donor, though most of their F gives no carrier. HSE06's gap of amorphous InGaZnO₄ is 21% under measured ones, and DD-PBE0's and HISS's are 8 to 9% over.", "cell": {"atoms": "Ga48 Zn24 O96", "side_Å": 12.9, "film's_density_g/cm³": 5.08}, "site": "cell 7, site 136 (Ga2Zn), an O that was chosen at random, apart from its cell's others", "that_O_in_the_perfect_film": {"its_metals_(and_how_many_O_each_has)": "Ga at 1.80 Å (4 O), Ga at 1.84 Å (4 O), Zn at 2.13 Å (5 O)", "Bader_charge_e": -1.31, "electron's_potential_energy_over_the_mean_at_O_eV": 0.36, "atoms_within_3.5_Å_of_it_xyz": "O 0.00 0.00 0.00; Ga 1.29 -0.91 0.86; Ga 0.57 0.41 -1.70; Zn -1.10 1.42 1.15; O -2.60 0.54 0.15; O 1.29 -2.42 -0.27; O -0.16 2.83 0.16; O -0.98 0.94 -2.62; O 1.94 1.64 -1.55; O 2.84 0.18 1.03; O 0.75 -1.54 2.51; Ga -2.75 -1.26 0.48; O 0.47 1.78 2.50; O 1.31 -0.92 -2.71; Ga -2.47 1.26 -1.52; O -1.80 -2.52 1.47; Ga 3.00 1.73 -0.08"}, "cell's_gap_eV": {"r²SCAN": 1.65, "HSE06": 2.89, "DD-PBE0": 4.23, "HISS": 3.79, "HSE06, relaxed": 2.83}, "calculated_static_permittivity_in_the_correction": 10.4, "charges": [{"charge": "+1", "starting_structures": "26", "it_is": "a fluoride ion", "its_anions": [{"atom": "F", "its_metals_(and_how_many_O_each_has)": "Ga at 1.88 Å (4 O), Zn at 2.10 Å (4 O)", "Bader_charge_e": -0.8}], "from_the_chosen_site_Å": 0.74, "film's_change": {"furthest_move": "O by 1.38 Å", "move_over_0.5_Å": "3 O, 1 Zn and 1 Ga", "bonds_broken": "1 Ga–O and 1 Zn–O", "bonds_made": "2 Ga–O and 2 Zn–O"}, "atoms_within_3.5_Å_xyz": "F 0.00 0.00 0.00; Ga 1.81 -0.44 0.22; Zn -0.76 1.81 0.73; Ga -2.26 -0.86 0.04; O -2.25 0.96 -0.33; O 1.29 -1.17 1.92; O 2.15 0.94 -1.19; O 1.66 -1.98 -0.88; O -1.36 -2.20 0.98; Ga -0.49 -1.19 2.47; O -1.90 0.00 2.30; O 0.93 2.07 1.97; O 0.33 3.05 -0.40; Ga 1.22 0.82 -2.71; O -2.20 -1.52 -1.70; Ga -2.06 1.63 -1.99; O -0.56 1.29 -3.08", "its_own_atoms'_wavenumbers_cm⁻¹": [494, 256, 199], "formation_energy_eV": {"r²SCAN": -0.7, "HSE06": -0.44, "DD-PBE0": 0.06, "HISS": -0.11, "HSE06, relaxed": -0.4}, "of_which_the_images'_correction_in_r²SCAN_eV": 0.12, "to_add_for_a_free_energy_eV": {"against": "1 bar of F₂ and 0.2 bar of O₂", "100 °C": -0.07}}, {"charge": "−1", "starting_structures": "49, of which 23 shared their charge with a band, or had no bond to hold it", "it_is": "a fluoride ion, with two electrons trapped near it", "its_anions": [{"atom": "F", "its_metals_(and_how_many_O_each_has)": "Zn at 1.98 Å (3 O), Ga at 2.06 Å (4 O), Ga at 2.12 Å (3 O)", "Bader_charge_e": -0.8}], "trapped_electrons": {"of_the_highest_filled_level": "Ga with 3 O has 15% (and gains 0.54 e), Ga with 3 O has 15% (and gains 0.60 e), Zn with 4 O has 7% (and gains 0.00 e)", "closest_of_those_metals": "Ga–Ga at 2.45 Å, against 2.97 in the perfect film"}, "from_the_chosen_site_Å": 1.96, "film's_change": {"furthest_move": "O by 1.09 Å", "move_over_0.5_Å": "2 O and 1 Zn", "bonds_broken": "1 Zn–O", "bonds_made": "1 Ga–O and 1 Zn–O"}, "atoms_within_3.5_Å_xyz": "F 0.00 0.00 0.00; Zn -1.18 1.36 -0.82; Ga -0.76 -1.66 0.96; Ga 1.24 -1.07 -1.34; O 0.94 -2.16 0.22; O -2.28 -0.59 1.09; O 0.35 2.46 1.03; O -0.03 -0.02 2.88; O -2.17 0.10 -1.92; Ga 1.07 1.40 2.33; O 0.20 2.36 -1.73; O 2.94 -0.03 -0.93; O -1.69 -2.74 -0.46; O -2.18 2.59 0.22; Ga 1.22 3.16 -0.46; Ga -2.66 -1.61 -1.51", "its_own_atoms'_wavenumbers_cm⁻¹": [450, 264, 212], "trapped_electrons'_Kohn–Sham_level_from_the_conduction_edge_eV": {"r²SCAN": -1.06, "HSE06": -1.89, "DD-PBE0": -3.09, "HISS": -2.55, "HSE06, relaxed": -1.92}, "formation_energy_eV": {"r²SCAN": 0.12, "HSE06": -0.12, "DD-PBE0": -0.7, "HISS": -0.47, "HSE06, relaxed": -0.11}, "of_which_the_images'_correction_in_r²SCAN_eV": 0.09, "to_add_for_a_free_energy_eV": {"against": "1 bar of F₂ and 0.2 bar of O₂", "100 °C": -0.07}}], "between_the_charges'_forms_in_r²SCAN_Å": {"+1 and −1": 1.6}, "levels_from_the_conduction_edge_eV": {"(+1/−1)": {"r²SCAN": 0.41, "HSE06": 0.16, "DD-PBE0": -0.38, "HISS": -0.18, "HSE06, relaxed": 0.15}}, "stablest_of_these_charges_at_the_conduction_edge,_before_any_hop": {"r²SCAN": "+1", "HSE06": "+1", "DD-PBE0": "−1", "HISS": "−1", "HSE06, relaxed": "+1"}, "those_methods_agree_on_it": false, "formation_energy_of_this_site's_bare_vacancy,_before_any_settling_elsewhere,_by_charge_eV": {"+2": {"r²SCAN": 3.6, "HSE06": 3.9, "DD-PBE0": 5.05, "HISS": 4.86, "HSE06, relaxed": 3.96}, "0": {"r²SCAN": 3.17, "HSE06": 2.94, "DD-PBE0": 3.01, "HISS": 3.2, "HSE06, relaxed": 2.96}}, "energy_of_filling_it_from_½F₂,_with_electrons_at_the_conduction_edge_eV": {"from charge 0 to +1": {"r²SCAN": -3.87, "HSE06": -3.37, "DD-PBE0": -2.95, "HISS": -3.3, "HSE06, relaxed": -3.36}, "from charge +2 to +1": {"r²SCAN": -4.3, "HSE06": -4.34, "DD-PBE0": -4.98, "HISS": -4.97, "HSE06, relaxed": -4.35}}, "if_it_parts_into_that_vacancy_and_a_distant_ion": {"added_ions_compared_in_this_cell": 2, "formation_energy_of_the_lowest_at_−1_eV": {"r²SCAN": -3.54, "HSE06": -3.6, "DD-PBE0": -4.25, "HISS": -4.27, "HSE06, relaxed": -3.58}, "its_sum_with_the_neutral_vacancy's_eV": {"r²SCAN": -0.37, "HSE06": -0.66, "DD-PBE0": -1.24, "HISS": -1.07, "HSE06, relaxed": -0.62}, "that_sum_over_the_searched_form_at_−1_eV": {"r²SCAN": -0.49, "HSE06": -0.54, "DD-PBE0": -0.55, "HISS": -0.6, "HSE06, relaxed": -0.51}, "level_(+1/−1)_with_that_sum,_from_the_conduction_edge_eV": {"r²SCAN": 0.17, "HSE06": -0.11, "DD-PBE0": -0.65, "HISS": -0.48, "HSE06, relaxed": -0.11}}, "notes": ["At charge +1, this is the form into which it settled while its hops were searched, 0.03 eV under the first search's lowest in r²SCAN. ", "At charge −1 the ion lies 2.0 Å from its site, so that form may be better seen as an added ion near a neutral vacancy.", "In r²SCAN, HSE06 and relaxed HSE06 it's a shallow donor here, unless the ion can leave its site behind, and this form at −1 is at most metastable."], "note_on_the_runs": "A run of rough relaxations has up to four, with the time of all and the steps of the longest.", "run_times": ["rough r²SCAN relaxations of a search, in our DFT code, 38 runs (168 atoms): 116 to 2,663 s each on 4 vCPUs (AMD EPYC, Intel Xeon).", "relaxations with a learned potential, and not DFT (168 atoms): 5 s on one shared H100.", "r²SCAN relaxation and single point, in our DFT code, 3 runs (168 atoms): 139 to 228 s each on 8 vCPUs (AMD EPYC, AMD EPYC 9755).", "single points in HSE06, DD-PBE0, HISS, with the search for lower states, in our DFT code, 3 runs (168 atoms): 38 s each on one H100.", "HSE06 relaxation and single point, in our DFT code, 3 runs (168 atoms): 22 to 32 s each on one H100.", "r²SCAN force constants by finite differences, in our DFT code, 4 runs (168 atoms): 197 to 378 s each on 8 vCPUs (AMD EPYC, AMD EPYC 9755, Intel Xeon).", "the molecule F₂ in each method, with its modes, in our DFT code (2 atoms): 292 s on 8 vCPUs (AMD EPYC).", "the molecule O₂ in each method, in our DFT code (2 atoms): 43 s on one H200.", "rough r²SCAN relaxations of a search, in our DFT code (168 atoms): 8 s on one H200.", "r²SCAN relaxation and single point, in our DFT code (168 atoms): 11 s on one H200.", "single points in HSE06, DD-PBE0, HISS, with the search for lower states, in our DFT code (168 atoms): 35 s on one H200.", "HSE06 relaxation and single point, in our DFT code (168 atoms): 19 s on one H200.", "single points in r²SCAN, HSE06, DD-PBE0, HISS, with the search for lower states, in our DFT code (168 atoms): 110 s on one H200.", "single points in HSE06, with the search for lower states, in our DFT code (168 atoms): 32 s on one H200."]}